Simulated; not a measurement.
{"formula": "LuCo4B4", "space_group": "P4_2/nmc", "property": "relaxed structure and formation energy", "method": {"name": "r²SCAN", "program": "dft", "known_error": "On magnetic metals in our tests, it missed measured formation enthalpies by 0.08 eV per atom and volumes by 2% on average. Its competing phases and elements may have used one too. Put on one zero, their energies agreed within 0.13 meV per atom in nine of ten, but about one magnetic run in fifty ended in another state."}, "notes": ["A learned potential took the relaxation's first steps, and DFT finished it. No distortion of lower symmetry was looked for, except any that an order of spins or orbitals brings, so the crystal may be unstable against one.", "The hull is built from a list of measured and predicted phases of these elements, in the same method. Most of those were relaxed by a learned potential and then loosely by DFT, which in a few left the potential's cell as it was.", "In our tests the cohesive energies of 22 transition metals missed by 0.4 eV per atom on average, and a compound carries its elements' errors in proportion.", "The states at the Fermi level are averaged over about 0.1 eV.", "r²SCAN puts the magnetic metals Cr, Fe and Co too low in energy beside many of their compounds, so one that has been made can seem unstable, most of all where that element is among its competing phases. In our tests, the formation energies of CoSb, Co₂P, Zr₂Co, HfCo₂, FeGe, FeSi and Cr₃Si lay about 0.1 to 0.2 eV per atom above measured ones, but those of Pt's alloys with Cr or Fe (CrPt₃, FePt, FePt₃ and Fe₃Pt) lay about as far below.", "r²SCAN can give a metal moments that are too large, or that the real one lacks, and can choose the wrong order."], "caution": "Some of these results are doubtful; see the notes after them.", "structure": {"origin_choice": 2, "cell": {"a": 4.963, "c": 6.867}, "sites": [["Lu", "2a", 0.75, 0.25, 0.75], ["Co", "8g", 0.25, 0.504, 0.6147], ["B", "8g", 0.25, 0.0739, 0.9098]], "relaxed_in": "r²SCAN", "before_relaxation": {"source": "a calculated one from the Materials Project", "space_group": "P4_2/nmc", "origin_choice": 2, "cell": {"a": 4.978, "c": 6.921}, "sites": [["Lu", "2a", 0.75, 0.25, 0.75], ["Co", "8g", 0.25, 0.5033, 0.6115], ["B", "8g", 0.25, 0.075, 0.9071]]}}, "values": {"formation_energy_eV_per_atom": -0.438, "energy_above_hull_meV_per_atom": 0, "cohesive_energy_eV_per_atom": 5.77, "band_gap_eV": 0.0, "states_at_fermi_level_per_eV_per_atom": 0.33, "unenhanced_sommerfeld_coefficient_mJ_per_K2_per_mol_of_atoms": 0.78, "density_g_per_cm3": 8.91, "volume_Å3_per_atom": 9.4, "magnetic_order": "antiferromagnetic", "kind_of_order_is_decided_in_this_method": true, "net_moment_μB_per_formula_unit": 0.0, "dimensions_of_bonding": 3, "is_polar": false, "nearest_neighbours_Å": {"B–B": 1.75, "Co–B": 2.03, "Lu–Co": 2.79}, "neighbours": {"Lu": "12 Co (4 at 2.79 and 8 at 2.93 Å) and 12 B (4 at 2.84 and 8 at 2.85 Å)", "Co": "5 B (2 at 2.03, 1 at 2.06 and 2 at 2.08 Å), 4 Co (1 at 2.44, 1 at 2.52 and 2 at 2.54 Å) and 3 Lu (1 at 2.79 and 2 at 2.93 Å)", "B": "1 B at 1.75 Å, 5 Co (2 at 2.03, 1 at 2.06 and 2 at 2.08 Å) and 3 Lu (1 at 2.84 and 2 at 2.85 Å)"}, "lowest_mixture_of_other_formulas": [{"formula": "LuCo2B2", "space_group": "I4/mmm", "share_of_atoms": 0.556, "formation_energy_eV_per_atom": -0.541, "structure_is_by_analogy": true}, {"formula": "CoB", "space_group": "Pnma", "share_of_atoms": 0.444, "formation_energy_eV_per_atom": -0.287, "structure_is_from": "the Materials Project"}], "energy_above_that_mixture_meV_per_atom": -10}, "notes_on_the_results": {"notes": ["The formation energy is relative to hcp Lu (ferromagnetic in r²SCAN, unlike the real metal; the moments lower it by about 25 meV per atom), ferromagnetic fcc Co (lower in r²SCAN than its usual form) and α-rhombohedral B.", "Another structure of this formula, one built by analogy with a form of SmCo₄B₄, in space group P4_2/n, lies 1 meV per atom above the crystal, which counts as a tie, and its volume is about 4% larger.", "The relaxed crystal is itself among the listed phases, one from the Materials Project, and the Materials Project or the COD lists a sample in its space group.", "In its magnetic order, a distortion shifts atoms by up to 0.02 Å, which is averaged out in the structure that is given."]}, "run_times": {"relaxation_and_ground_state": ["r²SCAN single point, 5 runs (18 atoms): from 17 s (256 k-points, light settings) to 78 s (256 k-points, spin-polarised, light settings) on 4 vCPUs (AMD EPYC), summing to 3.6 min.", "r²SCAN single point, 16 runs (spin-polarised): from 14 s (18 atoms, 490 k-points) to 59 s (36 atoms, 256 k-points) on 16 vCPUs (AMD EPYC), summing to 9.0 min.", "r²SCAN relaxation, 6 runs: from 13 s (18 atoms, 216 k-points, 7 steps) to 2.3 min (36 atoms, 147 k-points, spin-polarised, 8 steps) on 16 vCPUs (AMD EPYC), summing to 6.4 min.", "r²SCAN single point, 4 runs (18 atoms, 256 k-points, spin-polarised, light settings): 46 s to 3.2 min each on 16 vCPUs (AMD EPYC), summing to 6.0 min.", "r²SCAN relaxation (18 atoms, 216 k-points, spin-polarised, 2 steps): 4.2 min on 16 vCPUs (AMD EPYC).", "r²SCAN single point with band energies (36 atoms, 256 k-points, bands at 97 k-points, spin-polarised): 1.8 min on 16 vCPUs (AMD EPYC).", "Together these used 7.5 vCPU-hours."]}}